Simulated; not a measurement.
{"material": "amorphous SiO₂/largely crystalline HfO₂ with an oxide layer of P", "family": "dipole layers between amorphous silica and largely crystalline hafnia", "design": {"dopant": "P", "codopant": null, "share": 50}, "added_cations_1e14_per_cm2": {"P": 7.26}, "method": "Learned potentials made this structure. NEP89 quenched the two films, and PET-MAD relaxed them, and then, with every mass set to 25 u, melted the middle of the stack at 5000 K, held it at 3200 K for 4.5 ps, cooled it to 1400 K in 9 ps and then to 100 K, and relaxed it. r²SCAN at 500 eV (PAW, Γ point, dipole correction) then relaxed it for up to 12 steps, towards 0.12 eV/Å. Atoms tagged 0 stayed where the potentials put them, and those tagged 2 moved as one body. The undoped stacks' and crystalline oxides' values were calculated beforehand in the DFT code, with the same PAW files. A threshold shift is the vacuum step of a blank, which is the same stack with a layer of HfO₂, less this stack's. In trials with P alone, no chain of bonds joined the silica to the hafnia in 3 of 16 cells. The shift of such a cell is that of two separate faces with the oxide between them, and not of a bonded gate stack.", "check_against_measurements": "This method missed its check: for six elements, differences between mean shifts were 0.32 V off, where 0.25 was allowed and predicting no change gives 0.44. That supports a large change's direction, and not its size. The other quantities are unchecked. No measured shift was compared for P.", "limits": "There is no silicon channel, gate metal or fixed charge, and the layer was put at the interface by hand. The potentials have no explicit long-range electrostatics. PET-MAD's energies favour large dipoles more than r²SCAN's do, so it probably exaggerates differences between layers. The slab's free faces can set its gap. The melt's height is fixed by an assumed volume for each oxide, which the added thickness mostly repeats.", "note": "This is one small glass. Its step scatters from glass to glass by 0.6 to 1.2 V, depending on the layer, so only the mean of many is a prediction. A state's shares are as the DFT code divides it among the atoms, and another division would give other shares.", "zero_of_the_shifts": "The blank only adds HfO₂ to HfO₂, which should shift nothing, yet its vacuum step lies 0.26 ± 0.05 V from that of the stack with no layer, for an unknown cause. So the zero of these shifts is unsure by about that much, and those from the blank were mostly more negative than the measured ones.", "threshold_shift_of_all_cells_V": {"mean": -0.386, "standard_error": 0.126, "cells": 123, "mean_from_the_stack_with_no_layer": -0.117}, "r2SCAN": {"vacuum_step_hafnia_less_silica_eV": -0.163, "slab_gap_eV": 4.181, "highest_filled_state_shares": {"O": 0.95, "Si": 0.0, "Hf": 0.01, "P": 0.04}, "lowest_empty_state_shares": {"O": 0.7, "Si": 0.3, "Hf": 0.0, "P": 0.0}, "threshold_shift_V": -1.692, "largest_force_left_eV_per_angstrom": 0.267, "dopants": {"P": {"effective_coordination_number": 3.85, "oxygen_bond_angstrom": 1.532, "share_of_its_oxygens_on_Si": 0.2, "share_of_its_oxygens_on_Hf": 0.63}}, "Si_O_Si_bridges": 46, "oxygens_on_one_Si": 5, "O_O_bonds": 0}, "structure_from_the_learned_potentials": {"cell_angstrom": [10.5, 10.5, 30.0], "elements": "O O O O O O O O O O Si O O Si O Si O Si Si Si O O Si O Si Si O O O O O O O O O Si Si Si Si O O O O Si Si Si Si O O O O O O Si O Si Si Si O Si Si O O O Si O O O O O O O Hf O O Hf O O O Hf Hf O Hf O Hf Hf Hf Hf O Hf O O Hf O O O Hf Hf Hf O O O O O O O O O O O O Hf Hf O Hf Hf O O O Hf O O Hf O O O O O Hf O O O O O O Hf O O Hf O O O O Hf O O O O O O O O P O O P P O P O O P P O O P P O O O O O", "tags": "0000001010011001100101110011100000010111111100110101001010111010101111111112112222111122112121221122222111122212112212111111212121221221221122221111111111111111111111111111", "positions_angstrom": [[5.554, 1.892, 6.103], [6.562, 4.452, 5.594], [10.26, 9.547, 7.54], [0.335, 1.472, 8.659], [4.855, 10.169, 7.467], [3.696, 0.195, 5.126], [8.321, 6.116, 11.781], [0.95, 10.071, 5.213], [1.678, 8.921, 12.464], [6.982, 8.707, 7.568], [5.445, 3.518, 6.397], [2.999, 5.02, 15.179], [4.338, 0.735, 11.502], [2.313, 3.588, 6.03], [0.058, 5.784, 7.806], [3.648, 6.964, 9.544], [10.014, 7.635, 12.936], [0.138, 5.9, 6.191], [1.889, 1.726, 8.262], [4.71, 7.329, 12.378], [4.656, 7.613, 8.372], [2.1, 7.085, 9.031], [0.854, 8.15, 13.646], [7.951, 3.626, 9.443], [2.177, 0.62, 5.586], [10.296, 10.442, 8.868], [6.979, 3.811, 11.795], [1.821, 0.986, 11.815], [8.526, 1.646, 11.375], [8.821, 9.131, 5.509], [3.919, 3.954, 5.939], [5.776, 3.847, 7.987], [0.394, 7.495, 5.841], [2.238, 0.575, 7.195], [6.264, 9.827, 5.327], [5.723, 0.397, 10.783], [7.304, 8.705, 5.954], [3.063, 1.623, 11.044], [0.722, 6.192, 9.273], [6.75, 4.268, 18.862], [8.856, 10.494, 9.577], [6.43, 5.676, 9.985], [3.966, 7.683, 10.985], [2.61, 4.669, 11.017], [7.601, 5.665, 6.037], [6.919, 4.729, 8.791], [8.684, 10.445, 11.23], [7.497, 9.02, 14.12], [7.612, 5.646, 7.659], [3.729, 5.4, 10.074], [9.173, 5.46, 5.59], [10.017, 10.378, 12.175], [2.057, 3.175, 7.578], [10.387, 9.056, 5.997], [0.85, 9.799, 9.992], [5.102, 0.3, 5.983], [6.911, 5.409, 11.526], [5.566, 8.991, 8.333], [1.217, 4.893, 10.195], [0.994, 10.124, 11.589], [7.517, 2.694, 10.715], [7.103, 7.134, 5.5], [5.784, 6.148, 12.396], [1.957, 2.213, 5.164], [9.238, 7.42, 11.519], [1.336, 4.87, 5.68], [5.737, 9.614, 9.823], [8.375, 8.752, 11.24], [3.142, 3.194, 11.336], [10.198, 7.028, 10.232], [2.936, 1.503, 9.449], [6.291, 1.748, 10.153], [7.198, 10.053, 16.018], [7.412, 5.517, 16.639], [2.451, 5.929, 18.716], [1.25, 7.206, 23.341], [1.777, 1.157, 18.609], [9.944, 4.106, 19.204], [8.25, 5.84, 24.817], [10.0, 4.541, 24.446], [4.752, 1.957, 23.344], [4.752, 5.838, 24.813], [9.919, 5.576, 20.715], [8.199, 4.384, 20.967], [0.958, 2.908, 19.683], [1.324, 7.976, 19.282], [6.498, 9.79, 24.443], [6.503, 4.544, 24.444], [1.366, 1.619, 21.219], [6.432, 0.381, 20.814], [6.498, 8.317, 23.051], [7.905, 1.772, 21.204], [1.249, 1.955, 23.345], [1.602, 9.604, 20.627], [1.249, 8.646, 24.866], [8.248, 0.588, 24.821], [8.334, 8.219, 19.269], [10.174, 0.028, 20.724], [9.998, 9.792, 24.444], [3.001, 3.067, 23.06], [10.0, 3.067, 23.058], [8.247, 8.647, 24.863], [4.753, 3.397, 24.87], [5.014, 5.438, 17.553], [3.591, 8.3, 19.324], [9.856, 1.582, 19.579], [4.754, 1.623, 21.29], [4.746, 0.588, 24.816], [10.0, 8.317, 23.054], [3.0, 8.318, 23.054], [4.978, 7.173, 21.08], [8.249, 7.205, 23.339], [2.876, 5.269, 20.66], [1.13, 4.319, 21.127], [4.749, 7.206, 23.339], [3.001, 4.541, 24.446], [2.847, 3.574, 19.33], [1.251, 5.836, 24.814], [6.808, 6.596, 18.91], [6.526, 5.498, 20.744], [3.344, 8.773, 15.473], [5.756, 0.55, 16.969], [3.314, 4.407, 17.522], [8.225, 6.964, 21.149], [8.251, 3.398, 24.871], [9.986, 6.846, 19.17], [9.997, 5.788, 22.858], [4.755, 4.674, 20.889], [8.25, 1.955, 23.346], [4.537, 9.607, 21.253], [1.249, 3.395, 24.874], [2.992, 0.539, 22.86], [8.496, 0.925, 15.589], [3.0, 5.79, 22.86], [9.996, 0.539, 22.861], [3.096, 0.552, 20.671], [4.749, 8.646, 24.867], [6.497, 0.54, 22.86], [8.234, 2.895, 19.468], [8.245, 9.747, 20.708], [1.247, 0.587, 24.818], [6.502, 5.789, 22.856], [6.503, 3.068, 23.057], [2.998, 9.793, 24.444], [0.016, 1.256, 16.872], [6.118, 8.967, 19.639], [10.151, 9.223, 19.205], [4.678, 2.728, 17.586], [1.452, 6.741, 14.25], [4.277, 0.597, 18.95], [6.49, 1.588, 19.079], [7.877, 8.96, 17.457], [5.248, 1.428, 18.102], [8.447, 2.545, 17.437], [1.579, 8.677, 17.344], [6.358, 9.715, 13.402], [2.696, 5.868, 13.991], [9.762, 3.133, 15.281], [1.531, 1.437, 17.125], [5.765, 0.176, 14.371], [1.974, 2.856, 16.817], [9.259, 2.14, 16.217], [6.556, 5.447, 17.813], [0.843, 9.108, 14.987], [6.835, 10.487, 12.033], [2.076, 9.236, 16.026], [4.78, 8.456, 20.224], [1.338, 6.876, 21.086], [3.793, 6.904, 13.638], [5.331, 8.754, 12.791], [2.422, 5.202, 12.587], [2.224, 0.37, 16.222]]}, "structure_after_r2SCAN": {"cell_angstrom": [10.5, 10.5, 30.0], "elements": "O O O O O O O O O O Si O O Si O Si O Si Si Si O O Si O Si Si O O O O O O O O O Si Si Si Si O O O O Si Si Si Si O O O O O O Si O Si Si Si O Si Si O O O Si O O O O O O O Hf O O Hf O O O Hf Hf O Hf O Hf Hf Hf Hf O Hf O O Hf O O O Hf Hf Hf O O O O O O O O O O O O Hf Hf O Hf Hf O O O Hf O O Hf O O O O O Hf O O O O O O Hf O O Hf O O O O Hf O O O O O O O O P O O P P O P O O P P O O P P O O O O O", "tags": "0000001010011001100101110011100000010111111100110101001010111010101111111112112222111122112121221122222111122212112212111111212121221221221122221111111111111111111111111111", "positions_angstrom": [[5.554, 1.892, 6.103], [6.562, 4.452, 5.594], [10.26, 9.547, 7.54], [0.335, 1.472, 8.659], [4.855, 10.169, 7.467], [3.696, 0.195, 5.126], [8.112, 6.201, 11.802], [0.95, 10.071, 5.213], [1.64, 8.929, 12.336], [6.982, 8.707, 7.568], [5.445, 3.518, 6.397], [2.855, 5.219, 15.005], [4.341, 0.862, 11.461], [2.313, 3.588, 6.03], [0.058, 5.784, 7.806], [3.608, 6.998, 9.526], [9.93, 7.648, 12.834], [0.138, 5.9, 6.191], [1.889, 1.726, 8.262], [4.724, 7.271, 12.324], [4.656, 7.613, 8.372], [2.043, 7.145, 9.054], [0.695, 8.328, 13.52], [7.988, 3.659, 9.422], [2.177, 0.62, 5.586], [10.296, 10.442, 8.868], [6.969, 3.761, 11.767], [1.79, 1.032, 11.788], [8.541, 1.653, 11.312], [8.821, 9.131, 5.509], [3.919, 3.954, 5.939], [5.776, 3.847, 7.987], [0.394, 7.495, 5.841], [2.238, 0.575, 7.195], [6.264, 9.827, 5.327], [5.685, 0.48, 10.695], [7.304, 8.705, 5.954], [3.028, 1.72, 11.059], [0.669, 6.228, 9.273], [6.265, 4.979, 18.345], [8.838, 10.498, 9.52], [6.376, 5.646, 9.973], [3.963, 7.708, 10.964], [2.555, 4.76, 10.993], [7.601, 5.665, 6.037], [6.919, 4.729, 8.791], [8.651, 10.457, 11.168], [7.638, 9.464, 14.04], [7.612, 5.646, 7.659], [3.673, 5.423, 10.004], [9.173, 5.46, 5.59], [9.997, 10.376, 12.089], [2.057, 3.175, 7.578], [10.387, 9.056, 5.997], [0.874, 9.81, 9.938], [5.102, 0.3, 5.983], [6.789, 5.349, 11.533], [5.566, 8.991, 8.333], [1.157, 4.932, 10.181], [0.984, 10.168, 11.521], [7.538, 2.7, 10.664], [7.103, 7.134, 5.5], [5.489, 5.861, 12.338], [1.957, 2.213, 5.164], [9.108, 7.424, 11.462], [1.336, 4.87, 5.68], [5.676, 9.651, 9.803], [8.303, 8.787, 11.17], [3.039, 3.289, 11.407], [10.062, 7.006, 10.178], [2.931, 1.588, 9.461], [6.314, 1.784, 10.036], [6.785, 10.729, 15.672], [6.811, 6.279, 16.114], [1.961, 6.489, 18.347], [0.723, 7.906, 22.862], [1.187, 1.654, 18.203], [9.417, 4.813, 18.699], [7.722, 6.54, 24.338], [9.473, 5.241, 23.966], [4.225, 2.657, 22.865], [4.225, 6.538, 24.334], [9.404, 6.235, 20.245], [7.677, 5.072, 20.487], [0.432, 3.598, 19.147], [0.823, 8.687, 18.936], [5.971, 10.49, 23.964], [5.976, 5.244, 23.965], [0.816, 2.317, 20.726], [5.928, 1.07, 20.35], [5.971, 9.017, 22.572], [7.379, 2.479, 20.713], [0.722, 2.655, 22.866], [1.092, 10.296, 20.253], [0.722, 9.346, 24.387], [7.721, 1.288, 24.341], [7.854, 8.912, 18.9], [9.678, 0.765, 20.271], [9.471, 10.492, 23.965], [2.474, 3.767, 22.58], [9.473, 3.767, 22.578], [7.72, 9.347, 24.384], [4.226, 4.097, 24.391], [4.486, 6.184, 17.181], [3.063, 8.979, 18.89], [9.321, 2.289, 19.081], [4.24, 2.318, 20.797], [4.219, 1.288, 24.336], [9.473, 9.017, 22.575], [2.473, 9.018, 22.574], [4.487, 7.883, 20.617], [7.722, 7.905, 22.859], [2.352, 5.873, 20.269], [0.559, 4.956, 20.64], [4.222, 7.906, 22.86], [2.474, 5.241, 23.967], [2.396, 4.103, 19.0], [0.724, 6.536, 24.335], [6.346, 7.309, 18.436], [6.012, 6.204, 20.271], [2.98, 9.399, 15.209], [5.247, 1.26, 16.418], [2.89, 4.996, 17.208], [7.699, 7.656, 20.69], [7.724, 4.098, 24.391], [9.494, 7.544, 18.742], [9.47, 6.488, 22.379], [4.265, 5.361, 20.41], [7.723, 2.655, 22.866], [4.012, 10.319, 20.783], [0.722, 4.095, 24.394], [2.465, 1.239, 22.38], [7.951, 1.668, 15.059], [2.473, 6.49, 22.38], [9.468, 1.239, 22.381], [2.575, 1.283, 20.189], [4.222, 9.346, 24.388], [5.97, 1.24, 22.38], [7.719, 3.6, 18.97], [7.742, 10.455, 20.287], [0.72, 1.287, 24.339], [5.974, 6.489, 22.377], [5.976, 3.768, 22.577], [2.471, 10.493, 23.965], [-0.536, 1.838, 16.39], [5.595, 9.667, 19.172], [9.659, 9.918, 18.806], [4.234, 3.411, 17.123], [1.397, 7.023, 14.231], [3.758, 1.277, 18.429], [6.01, 2.229, 18.565], [7.438, 9.726, 17.124], [4.762, 2.078, 17.609], [7.966, 3.26, 16.918], [1.136, 9.358, 17.022], [6.406, 9.669, 13.223], [2.609, 6.155, 13.88], [9.377, 3.776, 14.797], [0.96, 2.006, 16.734], [5.417, -0.054, 14.029], [1.367, 3.465, 16.577], [8.777, 2.818, 15.714], [6.034, 6.184, 17.342], [0.505, 9.476, 14.663], [6.801, 10.548, 11.904], [1.683, 9.837, 15.706], [4.262, 9.163, 19.77], [0.825, 7.523, 20.658], [3.756, 7.171, 13.622], [5.831, 8.404, 12.586], [2.374, 5.506, 12.473], [1.689, 0.989, 15.785]]}, "run_times": ["melt and quench of 2 cells with the learned potential PET-MAD, 64 runs (172 atoms): 2,562 to 6,478 s each on 4 vCPUs (AMD EPYC, Intel Xeon).", "r²SCAN relaxation, 127 runs (172 atoms): 106 to 929 s each on 16 vCPUs (AMD EPYC, Intel Xeon).", "HSE06 single point, 4 runs (172 atoms): 365 to 768 s each on 16 vCPUs (AMD EPYC, Intel Xeon)."]}